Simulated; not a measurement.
{"formula": "MgCdS2", "space_group": "C2/m", "property": "orbital make-up of the electronic states", "method": {"name": "r²SCAN, with Löwdin's projections of the states", "program": "our DFT code", "known_error": "In our tests on 61 crystals, our DFT code and VASP agreed within 0.05 eV on a centre and 1 point on a share nine times in ten, but another choice of orbitals often changes a share by 10 to 60% of itself, and typically moves a centre by 0.1 eV, or by 0.3 for an early metal's d and 0.7 for a metal's p."}, "notes": ["Our DFT code projects the states on free atoms' orbitals, made orthogonal by Löwdin's method, and our own script averages over energy, so counts and shares are approximate.", "A shell's centre is the mean energy of the middle 80% of its filled states, over all its element's atoms, and its marks are the means around their 10% and 90% points. Its count includes its share of the bonds, so a formally empty shell has one too.", "In our tests against measurement (in arXiv:1505.05245 and arXiv:2007.11150), r²SCAN put the d states of Zn and Cd 1.6 to 3.2 eV too high.", "Energies are from the valence-band top, and states are counted down to −17 eV. A shell may have gaps between its marks, so its centre is a mean and needn't be a level. Weight in a distant band can pull a mark far out, and the centre too.", "The shares of the highest filled and the lowest empty state are means over any states that are degenerate with them. Those within 0.3 eV can differ, since a flatter band nearby can outweigh that state.", "The remaining notes are on the crystal's structure and ground state.", "The gap in r²SCAN is typically 20 to 30% too narrow, by our tests."], "caution": "Some of these results are doubtful; see the notes after them.", "values": {"filled_shells": {"Cd 4d": {"electrons_per_atom": 10.0, "centre_eV": -7.54, "lower_mark_eV": -7.8, "upper_mark_eV": -7.1}, "S 3p": {"electrons_per_atom": 5.4, "centre_eV": -1.88, "lower_mark_eV": -3.9, "upper_mark_eV": -0.4}}, "shares_within_0.3_eV_of_the_valence_band_top_percent": {"S 3p": 95, "Cd 4d": 3, "the rest": 2}, "shares_within_0.3_eV_of_the_conduction_band_bottom_percent": {"S 3p": 8, "the rest": 92}, "shares_of_the_highest_filled_state_percent": {"S 3p": 95, "Cd 4d": 3, "the rest": 2}, "shares_of_the_lowest_empty_state_percent": {"S 3p": 4, "the rest": 96}}, "structure": {"cell": {"a": 13.36, "b": 4.352, "c": 7.514, "beta": 123.77}, "sites": [["Mg", "4i", 0.1261, 0, 0.4573], ["Cd", "4i", 0.3753, 0, 0.0395], ["S", "4i", 0.1158, 0, 0.779], ["S", "4i", 0.3664, 0, 0.6948]], "relaxed_in": "r²SCAN", "starting_structure": "a calculated one from the Alexandria database"}, "ground_state": {"method": "r²SCAN", "program": "our DFT code", "energy_above_hull_meV_per_atom": 74, "magnetic_order": "none"}, "notes_on_the_results": {"notes": ["The rest of the states lies in shells that aren't named, such as most elements' outer s, or in no orbital, as between the atoms. At the conduction-band bottom it is so large that the named shells are a poor description. Most metals' empty p shells aren't projected on, so their neighbours' counts and shares take in part of that weight.", "The remaining notes are on the crystal's structure and ground state.", "Another structure of this formula, one built by analogy in space group P-4m2, lies 56 meV per atom below the crystal."]}, "run_times": {"this_property": ["Our DFT code, r²SCAN single point with density of states (8 atoms, 7×7×7 k-mesh, 15×15×15 k-mesh for the density of states): 38 s on 16 vCPUs (AMD EPYC)."]}}